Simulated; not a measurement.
{"formula": "Al4Sb3As", "space_group": "P-43m", "property": "a dopant's or impurity's charge states, levels and formation energy", "of": {"defect": "Cr on Al's site"}, "series": ["Guests on Al's site in Al4Sb3As (P-43m)", "Cr on Al's site in different crystals"], "results": {"r²SCAN+rVV10": {"method": {"name": "r²SCAN+rVV10 supercell at one k-point, searched from several starting structures in PBEsol, corrected for its size, and set against HSE06's band edges, with the energies of the states that are stable or nearly so from a larger supercell of 96 atoms at four k-points", "program": "VASP 6.6.1 for the supercells and the alignment of the band edges, and our DFT code for the host's permittivities, gap in HSE06 and competing phases, with our own scripts for the search, the relaxations and the size correction", "known_error": "As it's run here, against 45 measured levels of 3d metals on a site (19 in Si or Ge), this method was 0.21 eV off on average, or 17% of the gap (101% at worst), and mostly too high, where guessing mid-gap is 24% off. Any that it didn't find in the gap (8) count as at its edge. That missed our pass mark, since it often mistook the change from one guest to another. As it's run here, 30 levels of 3d metals were 0.19 eV from measured ones on average, or 22% of their mean depth, and mostly too high. Any that it didn't find in the gap (1) count as at its edge. The tests of the method as it's run here weren't blind: the calculation, and our rules for which values count, were refined after results on those cases had been seen, though nothing was fitted to them. With earlier builds and no larger supercell, a blind test passed our mark on 28 levels of Ti to Cu, nearly all in tetrahedral semiconductors, whose depths were 0.18 eV from measured ones on average (21% of the mean depth), though both in gaps of over 3.5 eV were 0.8 eV too high. Formation energies were checked only for 8 interstitial 3d metals in Si, and were 0.43 eV (16%) from measured ones on average, and mostly too low.", "formation_energies": "They are VASP's, all raised by 0.02 eV, which is our DFT code's difference from it on single points at a charge of 0, each with its own elements. That is because VASP's PAW files here are lighter."}, "values": {"host_band_gap_in_HSE06_eV": 1.42, "stable_charges": [1, 0, -1], "transition_levels": [{"charges": "+1/0", "above_valence_band_eV": 0.22, "below_conduction_band_eV": 1.21}, {"charges": "0/-1", "above_valence_band_eV": 0.96, "below_conduction_band_eV": 0.46}], "formation_energy_with_fermi_level_at_valence_band_top_eV": {"+1": 1.2, "0": 1.42, "-1": 2.38, "-2": 3.92}, "formation_energy_with_fermi_level_in_mid_gap_eV": 1.42, "growth_for_these_energies": {"favours_the_defect": "most", "chemical_potentials_from_elements_at_0_K_eV": {"Cr": -0.13, "Al": -0.31}, "in_equilibrium_with": ["the phases into which the crystal would decompose, in its place", "solid CrSb from the Materials Project", "solid AlSb from the Materials Project"]}, "unpaired_electrons": {"+1": 2, "0": 3, "-1": 4}, "capture_of_a_carrier": {"check_of_the_relaxation_energy": {"method": "r²SCAN+rVV10 in VASP, on its own structures, corrected for each cell's size", "in_the_first_supercell_at_one_k_point_eV": 0.09, "in_96_atoms_with_four_k_points_eV": 0.09}, "charge_before": -1, "captures": "hole", "zero_phonon_line_eV": 0.96, "relaxation_energy_eV": 0.09, "mean_phonon_energy_meV": null, "huang_rhys_factor": null, "classical_barrier_to_nonradiative_capture_eV": null, "emission_peak_if_radiative_eV": 0.87, "emission_width_at_300_K_eV": 0.16}}, "bader_charges": {"method": "Bader's partition of r²SCAN+rVV10's density in our DFT code, on VASP's structures and spins, in units of e. They are usually much smaller than formal charges.", "by_the_cell's_charge": {"+1": {"guest": 0.86, "atom_that_it_replaces": 1.91, "nearest_neighbours": [{"element": "Sb", "count": 3, "mean_charge": -1.45, "in_the_perfect_crystal": -1.87}, {"element": "As", "count": 1, "mean_charge": -1.73, "in_the_perfect_crystal": -2.03}]}, "0": {"guest": 0.86, "atom_that_it_replaces": 1.91, "nearest_neighbours": [{"element": "Sb", "count": 3, "mean_charge": -1.55, "in_the_perfect_crystal": -1.87}, {"element": "As", "count": 1, "mean_charge": -1.91, "in_the_perfect_crystal": -2.03}]}, "−1": {"guest": 0.79, "atom_that_it_replaces": 1.91, "nearest_neighbours": [{"element": "Sb", "count": 3, "mean_charge": -1.69, "in_the_perfect_crystal": -1.87}, {"element": "As", "count": 1, "mean_charge": -1.95, "in_the_perfect_crystal": -2.03}]}}}, "second_code": {"method": "Our DFT code repeated the stable states in r²SCAN+rVV10 as single points on VASP's structures and spins, with its own PAW files and its own energies of the elements. It then searched each for a lower electronic state, with the spin free and the atoms held. The structures, the band edges, any change in a larger supercell and any hydrogen-like estimate are taken from the first calculation, so those aren't checked.", "levels_above_valence_band": {"(+1/0)": {"VASP_eV": 0.22, "dft_eV": 0.22, "difference_as_percent_of_the_gap": 0.5}, "(0/−1)": {"VASP_eV": 0.96, "dft_eV": 0.97, "difference_as_percent_of_the_gap": 1.0}}, "formation_energy_from_the_elements_in_mid_gap": {"VASP_eV": 1.57, "dft_eV": 1.59, "difference_as_percent": 1.3}, "search_by_charge": {"+1": "It found no state more than 0.05 eV lower.", "0": "It found no state more than 0.05 eV lower.", "−1": "It found no state more than 0.05 eV lower."}}}, "HSE06": {"method": {"name": "HSE06 supercell at one k-point, with the atoms relaxed from where r²SCAN+rVV10 left them after a search in PBEsol, and corrected for its size, with r²SCAN+rVV10's changes of energy in a larger supercell of 96 atoms at four k-points", "program": "Our DFT code, after the semilocal runs in VASP 6.6.1, with our own scripts for the search, the relaxations and the size correction", "known_error": "As it's run here, against 45 measured levels of 3d metals on a site (19 in Si or Ge), this method was 0.18 eV off on average, or 16% of the gap (101% at worst), where guessing mid-gap is 24% off. Any that it didn't find in the gap (7) count as at its edge. That missed our pass mark, since it often mistook the change from one guest to another. As it's run here, 30 levels of 3d metals were 0.18 eV from measured ones on average, or 21% of their mean depth. Any that it didn't find in the gap (5) count as at its edge. The tests of the method as it's run here weren't blind: the calculation, and our rules for which values count, were refined after results on those cases had been seen, though nothing was fitted to them."}, "values": {"host_band_gap_eV": 1.42, "stable_charges": [0, -1], "transition_levels": [{"charges": "0/-1", "above_valence_band_eV": 0.7, "below_conduction_band_eV": 0.72}], "capture_of_a_carrier": {"charge_before": 0, "captures": "electron", "zero_phonon_line_eV": 0.72, "relaxation_energy_eV": 0.11, "mean_phonon_energy_meV": 31, "huang_rhys_factor": 3.7, "classical_barrier_to_nonradiative_capture_eV": 0.83, "emission_peak_if_radiative_eV": 0.61, "emission_width_at_300_K_eV": 0.19}}}, "DD-RSH-CAM": {"method": {"name": "DD-RSH-CAM supercell at one k-point, with the atoms relaxed from where r²SCAN+rVV10 left them after a search in PBEsol, and corrected for its size, with r²SCAN+rVV10's changes of energy in a larger supercell of 96 atoms at four k-points", "program": "Our DFT code, after the semilocal runs in VASP 6.6.1, with our own scripts for the search, the relaxations and the size correction", "known_error": "As it's run here, against 42 measured levels of 3d metals on a site (19 in Si or Ge), this method was 0.23 eV off on average, or 19% of the gap (89% at worst), where guessing mid-gap is 24% off. Any that it didn't find in the gap (7) count as at its edge. That missed our pass mark, since it often mistook the change from one guest to another. It gave no value for 3 more. As it's run here, 27 levels of 3d metals were 0.44 eV from measured ones on average, or 51% of their mean depth. We count that as a miss. Any that it didn't find in the gap (7) count as at its edge. It gave no value for 3 more, which may be the harder ones. The tests of the method as it's run here weren't blind: the calculation, and our rules for which values count, were refined after results on those cases had been seen, though nothing was fitted to them."}, "values": {"host_band_gap_eV": 1.47, "stable_charges": [0, -1], "transition_levels": [{"charges": "0/-1", "above_valence_band_eV": 0.49, "below_conduction_band_eV": 0.98}], "capture_of_a_carrier": {"charge_before": 0, "captures": "electron", "zero_phonon_line_eV": 0.98, "relaxation_energy_eV": 0.12, "mean_phonon_energy_meV": 31, "huang_rhys_factor": 3.8, "classical_barrier_to_nonradiative_capture_eV": 1.57, "emission_peak_if_radiative_eV": 0.86, "emission_width_at_300_K_eV": 0.19}}}}, "formation_energy_from_the_elements_in_mid_gap": {"about": "The guest comes from its element at 0 K, and any atom that it replaces returns to its own, so no compound limits their chemical potentials. The Fermi level is in the middle of HSE06's gap, and each method has its own lowest charge there. The elements have r²SCAN's structures and magnetic orders in each method, but for weak moments and moves worth under 0.05 eV, and any change that r²SCAN found in a larger supercell is added in each. Unless it's noted otherwise, the r²SCAN and rev-vdW-DF2 values are VASP's, shifted by our DFT code's difference from it on single points in r²SCAN. The HSE06 value comes from the same code and supercells as its levels, with no dispersion forces. The rev-vdW-DF2 value comes from single points in VASP on r²SCAN's structures and spins, at each charge within 0.5 eV of the lowest in r²SCAN. HSE06's and rev-vdW-DF2's formation energies haven't been checked against measurements. The charge in mid-gap is 0 in r²SCAN+rVV10, −1 in HSE06, 0 in rev-vdW-DF2. HSE06's value rests on elemental Cr, and a hybrid is poorly suited to a magnetic metal.", "r²SCAN+rVV10": {"program": "VASP, shifted towards our DFT code", "charge": 0, "energy_eV": 1.59}, "HSE06": {"program": "our DFT code", "charge": -1, "energy_eV": 1.45, "by_charge_with_fermi_level_at_valence_band_top_eV": {"0": 1.46, "−1": 2.16}}, "rev-vdW-DF2": {"program": "VASP, shifted towards our DFT code", "charge": 0, "energy_eV": 1.96}, "agreement": {"on_the_sign": "they agree", "spread_eV": 0.51, "spread_as_percent_of_the_mean_size": 31}}, "explaining_quantities": {"about": "These are for the first supercell, and the charges that came out stable, except those whose energy is only an estimate. Each functional relaxes from the last one's structure, and stops once it's predicted to gain under 8 meV more (16 in r²SCAN, after its first step), so distances may be a few hundredths of an Å off its own minimum, or still the last one's. One k-point can split bonds that should be equal, by as much as 6% for a soft centre in a narrow gap, and so a splitting of that size doesn't show a real distortion. A guest's move off its site may be false too. Orbitals are Kohn–Sham ones at the supercell's one k-point, which misses the band edges, and count from that functional's own valence-band top with no correction for the cell's charge, so they aren't transition levels. The nearest atoms needn't all be bonded.", "host_band_edges_on_r²SCAN+rVV10's_structure_with_the_mean_potentials_aligned": {"r²SCAN+rVV10": {"valence_band_top_eV": 0.0, "conduction_band_bottom_eV": 1.13}, "HSE06": {"valence_band_top_eV": -0.26, "conduction_band_bottom_eV": 1.17}}, "host_static_permittivity_in_r²SCAN_principal_values": [11.3, 11.3, 11.3], "r²SCAN+rVV10": {"moments_and_shares": "within VASP's atomic spheres", "nearest_atoms_of_the_replaced_atom_Å": {"As": [2.51], "Sb": [2.65, 2.65, 2.65]}, "by_charge": {"+1": {"nearest_atoms_Å": {"As": [2.46], "Sb": [2.64, 2.65, 2.65]}, "guest_off_its_site_Å": 0.15, "largest_move_of_a_host_atom_Å": 0.11, "the_cell's_moment_μB": 2, "moment_on_the_guest_μB": 2.98, "highest_filled_orbital": {"eV": -0.53, "percent_on_the_guest": 9}, "lowest_empty_orbital": {"eV": -0.04, "percent_on_the_guest": 44}}, "0": {"nearest_atoms_Å": {"As": [2.49], "Sb": [2.66, 2.67, 2.68]}, "guest_off_its_site_Å": 0.21, "largest_move_of_a_host_atom_Å": 0.18, "the_cell's_moment_μB": 3, "moment_on_the_guest_μB": 3.15, "highest_filled_orbital": {"eV": -0.12, "percent_on_the_guest": 40}, "lowest_empty_orbital": {"eV": 0.46, "percent_on_the_guest": 58}}, "-1": {"nearest_atoms_Å": {"As": [2.51], "Sb": [2.67, 2.69, 2.71]}, "guest_off_its_site_Å": 0.18, "largest_move_of_a_host_atom_Å": 0.18, "the_cell's_moment_μB": 4, "moment_on_the_guest_μB": 3.39, "highest_filled_orbital": {"eV": 0.52, "percent_on_the_guest": 63}, "lowest_empty_orbital": {"eV": 0.86, "percent_on_the_guest": 66}}}}, "HSE06": {"moments_and_shares": "Hirshfeld's and Voronoi's, in our DFT code", "nearest_atoms_of_the_replaced_atom_Å": {"As": [2.51], "Sb": [2.65, 2.65, 2.65]}, "by_charge": {"0": {"nearest_atoms_Å": {"As": [2.51], "Sb": [2.68, 2.68, 2.7]}, "guest_off_its_site_Å": 0.2, "largest_move_of_a_host_atom_Å": 0.2, "the_cell's_moment_μB": 3, "moment_on_the_guest_μB": 3.61, "highest_filled_orbital": {"eV": -0.29, "percent_on_the_guest": 13}, "lowest_empty_orbital": {"eV": 0.81, "percent_on_the_guest": 39}}, "-1": {"nearest_atoms_Å": {"As": [2.54], "Sb": [2.68, 2.71, 2.72]}, "guest_off_its_site_Å": 0.17, "largest_move_of_a_host_atom_Å": 0.2, "the_cell's_moment_μB": 4, "moment_on_the_guest_μB": 3.84, "highest_filled_orbital": {"eV": 0.18, "percent_on_the_guest": 28}, "lowest_empty_orbital": {"eV": 1.44, "percent_on_the_guest": 52}}}}, "DD-RSH-CAM": {"moments_and_shares": "Hirshfeld's and Voronoi's, in our DFT code", "nearest_atoms_of_the_replaced_atom_Å": {"As": [2.51], "Sb": [2.65, 2.65, 2.65]}, "by_charge": {"0": {"nearest_atoms_Å": {"As": [2.54], "Sb": [2.71, 2.71, 2.73]}, "guest_off_its_site_Å": 0.21, "largest_move_of_a_host_atom_Å": 0.23, "the_cell's_moment_μB": 3, "moment_on_the_guest_μB": 3.74, "highest_filled_orbital": {"eV": -0.37, "percent_on_the_guest": 6}, "lowest_empty_orbital": {"eV": 0.64, "percent_on_the_guest": 21}}, "-1": {"nearest_atoms_Å": {"As": [2.57], "Sb": [2.71, 2.74, 2.76]}, "guest_off_its_site_Å": 0.18, "largest_move_of_a_host_atom_Å": 0.23, "the_cell's_moment_μB": 4, "moment_on_the_guest_μB": 3.86, "highest_filled_orbital": {"eV": -0.06, "percent_on_the_guest": 16}, "lowest_empty_orbital": {"eV": 2.0, "percent_on_the_guest": 41}}}}}, "structure": {"host": {"relaxed_in": "r²SCAN+rVV10", "relaxed_by": "our DFT code", "cell": {"a": 6.035}, "sites": [["Al", "4e", 0.2401, 0.2401, 0.2401], ["Sb", "3c", 0, 0.5, 0.5], ["As", "1a", 0, 0, 0]], "starting_structure": "an ordered model of a disordered alloy, made by putting other elements into a structure from the Materials Project or the Crystallography Open Database and relaxing it with the learned potential PET-OMat"}, "defect_in_r²SCAN+rVV10": {"supercell_vectors_Å": [[-6.035, -6.035, 6.035], [-6.035, 6.035, 6.035], [-6.035, 0.0, -12.07]], "the_16_nearest_atoms_from_the_guest_by_charge_Å": {"+1": [["As", -1.44, -1.41, -1.41], ["Sb", 1.62, -1.29, 1.64], ["Sb", -1.3, 1.63, 1.62], ["Sb", 1.63, 1.64, -1.29], ["Al", 0.08, -2.83, -2.84], ["Al", -2.86, 0.11, -2.83], ["Al", -2.86, -2.83, 0.1], ["Al", 3.21, -2.78, 0.06], ["Al", 0.04, -2.78, 3.22], ["Al", 0.04, 3.23, -2.78], ["Al", 3.21, 0.08, -2.8], ["Al", -2.8, 3.23, 0.07], ["Al", -2.81, 0.08, 3.22], ["Al", 3.23, 3.25, 0.12], ["Al", 0.11, 3.25, 3.24], ["Al", 3.24, 0.12, 3.25]], "0": [["As", -1.49, -1.41, -1.41], ["Sb", 1.66, -1.21, 1.69], ["Sb", 1.66, 1.7, -1.21], ["Sb", -1.26, 1.68, 1.67], ["Al", 0.05, -2.79, -2.8], ["Al", -2.86, 0.11, -2.8], ["Al", -2.87, -2.81, 0.11], ["Al", 3.21, -2.72, 0.12], ["Al", 0.07, -2.72, 3.23], ["Al", 3.22, 0.14, -2.74], ["Al", 0.08, 3.25, -2.72], ["Al", -2.78, 3.25, 0.13], ["Al", -2.79, 0.15, 3.23], ["Al", 3.26, 0.15, 3.3], ["Al", 0.12, 3.28, 3.27], ["Al", 3.26, 3.31, 0.14]], "-1": [["As", -1.46, -1.43, -1.45], ["Sb", 1.68, -1.23, 1.67], ["Sb", 1.7, 1.64, -1.28], ["Sb", -1.3, 1.66, 1.7], ["Al", 0.05, -2.8, -2.82], ["Al", -2.84, -2.8, 0.08], ["Al", -2.84, 0.09, -2.82], ["Al", 0.09, -2.72, 3.2], ["Al", 3.21, -2.73, 0.11], ["Al", 0.13, 3.22, -2.74], ["Al", -2.77, 3.22, 0.16], ["Al", 3.25, 0.15, -2.79], ["Al", -2.81, 0.17, 3.24], ["Al", 3.25, 3.27, 0.08], ["Al", 0.08, 3.26, 3.25], ["Al", 3.26, 0.13, 3.27]]}}}, "notes": {"on all the methods": ["Charges from +3 to −3 were calculated, in a supercell of 48 atoms whose images lie 10.5 Å apart. There, at one mean-value k-point, away from Γ, VASP relaxed 55 defect structures with PBEsol, and then, with r²SCAN+rVV10, the best at each charge that the defect held. A relaxation stops, often at its first step in the second functional, once it is predicted to gain under 4 meV more in the first or 8 meV in the second (16 after its first step), and that gain is counted. One that runs out of steps may have up to 50 meV left. The size correction (after Kumagai and Oba) uses a static permittivity of 11.3. Of the structures in PBEsol, 16 began from random distortions, at charges of +1, 0, −1 and −2. Where PBEsol left other forms near the best there, the lowest few were relaxed in r²SCAN+rVV10 too. That stage found no clearly lower state that is counted.", "Only the nearest neighbours are listed, so longer bonds may be left out.", "Every value leaves out spin–orbit coupling, which in r²SCAN+rVV10 narrows the host's gap by 0.18 eV (16%).", "The host was relaxed with its symmetry kept. On a coarser k-mesh that both codes took, VASP's gap with the supercell's PAW files differs from our DFT code's in HSE06 by +0.018 eV (+1.3%), and in DD-RSH-CAM by +0.088 eV (+6.0%). The conduction-band bottom is set by our DFT code's gap, so depths below it from VASP's cells would change by as much against VASP's own.", "DD-RSH-CAM's share of exact exchange comes from the electronic permittivity in r²SCAN, and wasn't made self-consistent. Fitted to the screening in the random-phase approximation on r²SCAN's bands, its inverse range is 1.16 Å⁻¹.", "The search can still miss a lower structure. In 91 settled defects of a random sample, twelve further random starting structures at each charge that they held lowered the least energy at some Fermi level by over 0.1 eV in 11, in r²SCAN's first supercell. The median of those falls was 0.4 eV (17% of the gap), and the largest 1.9 eV. Counting unstable charges too, 27 of 424 states fell by over 0.1 eV. This record's values include no such further random structures.", "To scale any error here, 0.1 eV is 7% of this crystal's gap in HSE06. The tests and other runs of ours that the methods' notes cite mostly used earlier builds of the programs."], "on r²SCAN+rVV10": ["Aligned by the mean electrostatic potential, HSE06's valence-band top lies 0.26 eV below r²SCAN+rVV10's, and its conduction-band bottom 0.04 eV above r²SCAN+rVV10's, whose gap is 1.13 eV with the supercell's settings. Unless it is said below, a deep level stays put while those edges move, so its depth changes by that edge's shift.", "With r²SCAN+rVV10, VASP also relaxed the states that are stable or nearly so in a larger supercell, of 96 atoms whose images lie 14.8 Å apart, and corrected them likewise. That changed their energies by −0.30 eV at +1, −0.14 eV at 0, −0.03 eV at −1 and 0.00 eV at −2. In that cell they and the perfect crystal were last relaxed with four k-points in place of one, which by itself changed their energies by up to 0.03 eV. The results include those changes, while the structures and the relaxation that follows a capture are the first cell's. Any other charge takes the change of the nearest one that was repeated. Counting from the valence-band top, the first cell alone gave (+1/0) at 0.06 eV; (0/−1) at 0.85 eV. A still larger cell might move (+1/0), (0/−1) and the formation energy by up to as much again, either way.", "At a charge of +1, with two unpaired electrons and 79% of the atoms' spin on one Cr, it has 1 As at 2.46 Å and 3 Sb at 2.64 Å, where Al had 1 As at 2.51 Å and 3 Sb at 2.65 Å. At a charge of 0, with three unpaired electrons and 87% of the atoms' spin on one Cr, it has 1 As at 2.49 Å and 3 Sb at 2.67 Å, where Al had 1 As at 2.51 Å and 3 Sb at 2.65 Å. At a charge of −1, with four unpaired electrons and 91% of the atoms' spin on one Cr, it has 1 As at 2.51 Å and 3 Sb at 2.67 to 2.71 Å, where Al had 1 As at 2.51 Å and 3 Sb at 2.65 Å.", "These energies put the crystal 26 meV per atom above its competing phases of other formulas, which is within the functional's error, so it is taken as level with them, which narrows the chemical potentials' range or fixes them.", "At a charge of −1 the defect can capture a hole from the valence-band top, which frees 0.96 eV. The atoms then move, by 1.7 amu^½ Å in mass-weighted distance, and give 0.09 eV to phonons, so the emission peaks at 0.87 eV. Of that relaxation, 0.02 eV is the correction for the cell's size, mostly for the ions' polarisation beyond it. The motion and its forces are only those within the cell. They relax too little within the cell for the phonons' energy to be told from noise, but by a classical estimate the band is 0.16 eV wide at half its height at 300 K. As it came, that energy is 31 meV, for a Huang–Rhys factor of 2.8, which is only for information. The two states' parabolas cross 2.2 eV up, which is the classical barrier to capture without light. Any error in HSE06's gap passes into these energies. This isn't the light of a transition within Cr's own d or f shells, which wasn't calculated. With so little relaxation the barrier can't be told from noise either. In our tests of an earlier version of this method in GaN, emission peaks were 0.15 to 0.9 eV too low, or 4 to 26% of its gap.", "Where Cr has a partly filled d or f shell, its levels are less sure, since r²SCAN misplaces such a shell.", "With the Fermi level at the valence-band top, the formation energy is 2.92 eV at a charge of +2. By these runs that charge is never stable, and in a larger cell the defect may not keep it.", "No formation energy is given at a charge of +3 or −3, where the spin that lay lowest in PBEsol had some of its charge in a band, so that the one that was kept may be an excited state.", "The level (+1/0) lies inside r²SCAN's own valence band, and would leave the gap if it moved with that edge to HSE06's.", "The chemical potentials rest on energies at 0 K in r²SCAN+rVV10, by our DFT code, of the elements, the host and any competing phases, each relaxed within its symmetry and searched for lower magnetic states in small cells. Those phases were picked from lists of known and predicted crystals by earlier calculations and learned potentials' estimates, so one may have been missed. Unmeasured cells that seem to be only the host with a little of the guest weren't counted.", "The formation energy depends only on the difference between the two chemical potentials, and other pairs may give the same."], "on HSE06": ["Our DFT code then relaxed the perfect cell and nine of the defect's structures in HSE06, on the same lattice but without dispersion forces. The perfect cell's atoms moved by up to 0.01 Å, which gained 0.00 eV, and the defect's structures were given the same moves beforehand. The valence-band top and the gap of 1.42 eV are HSE06's by our DFT code for the crystal's own cell, whose atoms were relaxed likewise, but on a k-mesh and with its symmetry kept. That hardly changed the gap.", "At each structure's end our DFT code searched for a lower electronic state, with the net spin free. The atoms were held in that search, so it can miss a state that is lower only once they have moved. At a charge of +3 it found a state 1.71 eV lower, with a net moment of 2.0 μB, which isn't counted, since a carrier is in a band or a wide orbital there, which gains too much by exchange with itself in so small a cell. At a charge of −3 it found a state 2.81 eV lower, with a net moment of 4.0 μB, which isn't counted, since a carrier is in a band or a wide orbital there, which gains too much by exchange with itself in so small a cell.", "With r²SCAN+rVV10, VASP also relaxed the states that are stable or nearly so in a larger supercell, of 96 atoms whose images lie 14.8 Å apart, and corrected them likewise. That changed their energies by −0.30 eV at +1, −0.14 eV at 0, −0.03 eV at −1 and 0.00 eV at −2. In that cell they and the perfect crystal were last relaxed with four k-points in place of one, which by itself changed their energies by up to 0.03 eV. HSE06 wasn't run in that cell, and its energies at those charges are given the same changes. A still larger cell might move a level by up to as much again, either way. Any other charge takes the change of the nearest one that was repeated.", "As the Fermi level rises through the gap, the defect's charge goes from 0 to −1. (0/−1) lies 0.70 eV above the valence-band top and 0.72 eV below the conduction-band bottom. No positive state was found to be stable in the gap (though the crossing (+1/0) lies only 0.05 eV inside the valence band).", "Counting from the valence-band top, the study from r²SCAN+rVV10's energies, in the same gap, has (+1/0) at 0.22 eV; (0/−1) at 0.96 eV.", "At a charge of 0, with three unpaired electrons and 84% of the atoms' spin on one Cr, it has 1 As at 2.51 Å and 3 Sb at 2.69 Å, where Al had 1 As at 2.52 Å and 3 Sb at 2.65 Å. At a charge of −1, with four unpaired electrons and 93% of the atoms' spin on one Cr, it has 1 As at 2.54 Å and 3 Sb at 2.68 to 2.72 Å, where Al had 1 As at 2.52 Å and 3 Sb at 2.65 Å.", "In HSE06 some of the charge is in a band at a charge of +2, so that state is left out.", "The defect's own relaxation in HSE06 gained 0.05 eV at +3, 0.02 eV at +1, 0.01 eV at 0, 0.01 eV at −1, 0.01 eV at −2 and 0.05 eV at −3.", "At a charge of 0 the defect can capture an electron from the conduction-band bottom, which frees 0.72 eV. The atoms then move, by 1.8 amu^½ Å in mass-weighted distance, and give 0.11 eV to phonons, so the emission peaks at 0.61 eV. Of that relaxation, 0.03 eV is the correction for the cell's size, mostly for the ions' polarisation beyond it. The motion and its forces are only those within the cell. By the forces that set off that motion, the phonons' mean energy is 31 meV, and so the Huang–Rhys factor is 3.7. That makes the band 0.14 eV wide at half its height in the cold, and 0.19 eV at 300 K. The two states' parabolas cross 0.83 eV up, which is the classical barrier to capture without light. Any error in HSE06's gap passes into these energies. Stiff modes rule the phonons' mean energy, so the Huang–Rhys factor is a lower bound. This isn't the light of a transition within Cr's own d or f shells, which wasn't calculated. This hybrid's light, as it's calculated here, wasn't checked against measurement.", "Where Cr has a partly filled d or f shell, its levels are less sure, since its starting structures and spins come from semilocal functionals, and a hybrid too can misplace such a shell."], "on DD-RSH-CAM": ["Our DFT code then relaxed the perfect cell and nine of the defect's structures in DD-RSH-CAM, on the same lattice but without dispersion forces. The perfect cell's atoms hardly moved. The valence-band top and the gap of 1.47 eV are DD-RSH-CAM's by our DFT code for the crystal's own cell, whose atoms were relaxed likewise, but on a k-mesh and with its symmetry kept. That hardly changed the gap. DD-RSH-CAM's share of exact exchange falls from 100% at short range to 10% at long range, which is the inverse of the crystal's electronic permittivity, and is half way between at 0.4 Å.", "At each structure's end our DFT code searched for a lower electronic state, with the net spin free. The atoms were held in that search, so it can miss a state that is lower only once they have moved. For the states that count it found none more than 0.03 eV lower.", "With r²SCAN+rVV10, VASP also relaxed the states that are stable or nearly so in a larger supercell, of 96 atoms whose images lie 14.8 Å apart, and corrected them likewise. That changed their energies by −0.30 eV at +1, −0.14 eV at 0, −0.03 eV at −1 and 0.00 eV at −2. In that cell they and the perfect crystal were last relaxed with four k-points in place of one, which by itself changed their energies by up to 0.03 eV. DD-RSH-CAM wasn't run in that cell, and its energies at those charges are given the same changes. A still larger cell might move a level by up to as much again, either way. Any other charge takes the change of the nearest one that was repeated.", "As the Fermi level rises through the gap, the defect's charge goes from 0 to −1. (0/−1) lies 0.49 eV above the valence-band top and 0.98 eV below the conduction-band bottom. No positive state was found to be stable in the gap (though the crossing (+1/0) lies only 0.10 eV inside the valence band).", "Counting from the valence-band top, the study from r²SCAN+rVV10's energies, in HSE06's gap of 1.4 eV, has (+1/0) at 0.22 eV; (0/−1) at 0.96 eV. That puts (+1/0) 1.21 eV and (0/−1) 0.46 eV below HSE06's conduction-band bottom.", "At a charge of 0, with three unpaired electrons and 83% of the atoms' spin on one Cr, it has 1 As at 2.54 Å and 3 Sb at 2.72 Å, where Al had 1 As at 2.51 Å and 3 Sb at 2.65 Å. At a charge of −1, with four unpaired electrons and 96% of the atoms' spin on one Cr, it has 1 As at 2.57 Å and 3 Sb at 2.71 to 2.76 Å, where Al had 1 As at 2.51 Å and 3 Sb at 2.65 Å.", "In DD-RSH-CAM some of the charge is in a band at a charge of +3, +2 and −3, so those are left out.", "The defect's own relaxation in DD-RSH-CAM gained 0.11 eV at +1, 0.05 eV at 0, 0.04 eV at −1 and 0.02 eV at −2.", "At a charge of 0 the defect can capture an electron from the conduction-band bottom, which frees 0.98 eV. The atoms then move, by 1.8 amu^½ Å in mass-weighted distance, and give 0.12 eV to phonons, so the emission peaks at 0.86 eV. Of that relaxation, 0.03 eV is the correction for the cell's size, mostly for the ions' polarisation beyond it. The motion and its forces are only those within the cell. By the forces that set off that motion, the phonons' mean energy is 31 meV, and so the Huang–Rhys factor is 3.8. That makes the band 0.14 eV wide at half its height in the cold, and 0.19 eV at 300 K. The two states' parabolas cross 1.6 eV up, which is the classical barrier to capture without light. Any error in DD-RSH-CAM's gap passes into these energies. Stiff modes rule the phonons' mean energy, so the Huang–Rhys factor is a lower bound. This isn't the light of a transition within Cr's own d or f shells, which wasn't calculated. This hybrid's light, as it's calculated here, wasn't checked against measurement.", "Where Cr has a partly filled d or f shell, its levels are less sure, since its starting structures and spins come from semilocal functionals, and a hybrid too can misplace such a shell."]}, "run_times": ["HSE06 single point, with a search for lower states, in our DFT code, 2 runs (48 atoms): 426 to 731 s each on 8 vCPUs (Intel Xeon).", "HSE06 relaxation, with a search for lower states, in our DFT code, 10 runs (48 atoms): 171 to 2,304 s each on 8 vCPUs (AMD EPYC, Intel Xeon).", "HSE06 band edges of the host in our DFT code, 2 runs (8 atoms): 25 to 30 s each on 16 vCPUs (Intel Xeon).", "HSE06 relaxation of the host's own cell in our DFT code (8 atoms): 12 s on 8 vCPUs (Intel Xeon).", "DD-RSH-CAM single point, with a search for lower states, in our DFT code, 2 runs (48 atoms): 364 to 2,633 s each on 8 vCPUs (Intel Xeon).", "DD-RSH-CAM relaxation, with a search for lower states, in our DFT code, 10 runs (48 atoms): 224 to 2,702 s each on 8 vCPUs (AMD EPYC, Intel Xeon).", "DD-RSH-CAM band edges of the host in our DFT code, 2 runs (8 atoms): 16 to 66 s each on 16 vCPUs (AMD EPYC, Intel Xeon).", "DD-RSH-CAM relaxation of the host's own cell in our DFT code (8 atoms): 22 s on 8 vCPUs (Intel Xeon).", "HSE06 single point of a reference in our DFT code, 2 runs (1 to 2 atoms): 7 to 29 s each on 8 vCPUs (AMD EPYC).", "r²SCAN+rVV10 single point, with a search for lower states, in our DFT code, 4 runs (48 atoms): 89 to 257 s each on 8 vCPUs (Intel Xeon).", "r²SCAN+rVV10 single point of a reference in our DFT code, 2 runs (1 to 2 atoms): 6 s each on 8 vCPUs (AMD EPYC, Intel Xeon)."]}